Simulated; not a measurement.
{"formula": "LiAc3V2O9", "space_group": "C2", "property": "band gap", "method": {"name": "HSE06, without phonons or spin–orbit coupling, but for the values that name the coupling", "program": "dft", "known_error": "In our tests on seven magnetic oxides of Ti or V, HSE06's gap was 0.9 to 2.2 eV wider than the measured one."}, "notes": ["Whether the gap is direct is judged in the zone of the magnetic cell, which is twice as large as the crystal's primitive cell and folds its bands.", "HSE06 can hold up moments and open a false gap in a compound that is really a metal, as many with one d electron or a mixed valence are.", "That is with the moments along c, and is only an estimate, since a magnet's band edges may be other states in the two methods.", "The remaining notes are on the crystal's structure and ground state.", "r²SCAN+U can choose the wrong magnetic order, or give one to a crystal that really has none.", "A U can give moments to a compound with one d electron that really has none, as it does the metal SrVO₃, and VO₂, whose ions really pair.", "With a U, an order of the d orbitals can distort a crystal far more than it really does."], "values": {"band_gap_eV": 2.44, "gap_type": "indirect, but nearly direct", "least_direct_gap_eV": 2.45, "band_gap_with_spin_orbit_eV": 2.43, "sizes_of_the_largest_moments_within_atomic_spheres_μB": {"V": 0.74}}, "structure": {"cell": {"a": 9.726, "b": 5.525, "c": 6.837, "beta": 91.28}, "sites": [["Li", "2a", 0, 0, 0], ["Ac", "2b", 0, 0.0056, 0.5], ["Ac", "4c", 0.1672, 0.4982, 0.8419], ["V", "4c", 0.1655, 0.5027, 0.3259], ["O", "2b", 0, 0.5077, 0.5], ["O", "4c", 0.0841, 0.7306, 0.1747], ["O", "4c", 0.0891, 0.2461, 0.1806], ["O", "4c", 0.1735, 0.9921, 0.8261], ["O", "4c", 0.2497, 0.2848, 0.5136]], "relaxed_in": "r²SCAN+U (U = 1 eV on V)", "starting_structure": "a calculated one from the Alexandria database"}, "ground_state": {"method": "r²SCAN+U", "program": "dft", "energy_above_hull_meV_per_atom": 0, "band_gap_eV": 0.92, "band_gap_with_spin_orbit_eV": 0.91, "magnetic_order": "antiferromagnetic"}, "notes_on_the_results": {"notes": ["The gap with spin–orbit coupling is HSE06's, less the 0.01 eV that the coupling takes from the gap in r²SCAN+U on this structure.", "The remaining notes are on the crystal's structure and ground state.", "The crystal's relaxation began in space group P-3m1 with 15 atoms in the primitive cell, and didn't keep that symmetry."]}, "run_times": {"this_property": ["HSE06 single point with band energies (30 atoms, 12 k-points, bands at 3 k-points, spin-polarised): 1.9 min on 32 vCPUs (Intel Xeon)."]}}